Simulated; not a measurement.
{"formula": "Rb3LiSc2Cl9", "space_group": "P-3m1", "property": "band gap", "method": {"name": "HSE06, without phonons or spin–orbit coupling", "program": "dft", "known_error": "In our tests HSE06 and r²SCAN disagreed on which magnets are half-metals, as on Co₂MnSi and Co₂FeSi, and we have no test of one spin's gap against measurement."}, "notes": ["HSE06 exaggerates a metal's splitting of the spins, and can make a half-metal of one that really has no such gap, or no moments.", "The calculation keeps the crystal's symmetry, so it could miss a gap that needs orbitals or charges to order, or atoms to pair.", "The remaining notes are on the crystal's structure and ground state.", "Without a U, r²SCAN+rVV10 can turn an insulating oxide or halide with moments into a metal.", "r²SCAN+rVV10 can give a metal moments that are too large, or that the real one lacks, and can choose the wrong order."], "caution": "The crystal's structure or ground state is in some doubt; see the notes after the results.", "structure": {"cell": {"a": 7.133, "c": 8.693}, "sites": [["Rb", "1a", 0, 0, 0], ["Rb", "2d", "1/3", "2/3", 0.3453], ["Li", "1b", 0, 0, 0.5], ["Sc", "2d", "1/3", "2/3", 0.8267], ["Cl", "3e", 0.5, 0, 0], ["Cl", "6i", 0.166, 0.834, 0.6695]], "relaxed_in": "r²SCAN+rVV10", "starting_structure": "a calculated one from the Alexandria database"}, "values": {"band_gap_eV": 0.0, "gap_of_one_spin_eV": 5.71, "sizes_of_the_largest_moments_within_atomic_spheres_μB": {"Sc": 0.33}}, "ground_state": {"method": "r²SCAN+rVV10", "program": "dft", "energy_above_hull_meV_per_atom": 17, "band_gap_eV": 0.0, "magnetic_order": "ferromagnetic", "kind_of_order_is_decided_in_this_method": false}, "notes_on_the_results": {"notes": ["It is a half-metal in HSE06: the minority spin has a gap of 5.71 eV, with the Fermi level about 5.0 eV above the gap's lower edge.", "In r²SCAN+rVV10 it is a half-metal too.", "The remaining notes are on the crystal's structure and ground state.", "The magnetic order is undecided, since the lowest states are too close to rank with confidence.", "The Sc ions lie on a symmetry axis and, by a rough count from the net moment, may have their d level partly filled. Uniform strains that split it led to no clearly lower state, but no run started from a Jahn–Teller distortion that alternates from ion to ion. So r²SCAN+rVV10 could have missed a gap that needs such a distortion, or an order of the orbitals or charges.", "The ground state's Fermi level lies about 0.4 eV above a gap of about 4.0 eV, with 1 electron between them for every 15 atoms."]}, "run_times": {"this_property": ["HSE06 single point with band energies (15 atoms, 36 k-points, bands at 5 k-points, spin-polarised): 88 s on 16 vCPUs (AMD EPYC)."]}}